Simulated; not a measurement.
{"material": "Si₀.₀₆₂₅Ge₀.₉₃₇₅/Si₀.₂₁₈₇₅Ge₀.₇₈₁₂₅ on Ge(001)", "family": "junctions of silicon, germanium and tin", "design": {"substrate": "Ge", "face": "001", "first": "Si0.0625Ge0.9375", "second": "Si0.21875Ge0.78125"}, "junction": "Si₀.₀₆₂₅Ge₀.₉₃₇₅/Si₀.₂₁₈₇₅Ge₀.₇₈₁₂₅ on Ge(001)", "substrate": "Ge", "face": "001", "method": "VASP. Each layer is strained to the substrate's lattice and relaxed in r²SCAN+rVV10. Its band edges are HSE06's, plus the shift that spin–orbit coupling gives the valence edge in r²SCAN. A superlattice of the two, relaxed in r²SCAN, lines them up. An alloy's conduction edge is the centre of its lowest unfolded valley. Its valence edge comes from the centre of its cell's three top levels, split again by the standard three-band formula, with its parents' calculated splitting under this strain and the cell's own strength of spin–orbit coupling.", "check_against_measurements": {"summary": "Against 19 measured junctions on (001), the barrier for holes missed by 0.10 eV on average, which passed narrowly. Most were measured by only one laboratory each, 17 have pure silicon as one side, and only three differ in tin, by up to 10%. The four barriers for electrons all join silicon to alloys with at most 35% germanium, so those in germanium-rich or tin alloys are unchecked, as are junctions of germanium with its tin alloys, the (110) face and the gaps.", "properties": {"barrier for holes": {"bar": "met", "least_change_taken_as_resolved": "0.2 eV"}, "barrier for electrons": {"bar": "missed, with only four measured junctions against the six needed, though those were 0.05 eV off on average", "least_change_taken_as_resolved": "0.2 eV"}}}, "limits": "The atoms are at rest and the interfaces abrupt. Each layer is taken as coherent and uniform, whether or not it could be grown so. This method's gaps are mostly too small, by up to about 0.3 eV in cubic III–V compounds, 0.5 in cubic II–VI ones and 0.9 in ZnO, so it can close a narrow gap that is really open. Against the centre of the top levels in cells of 256 atoms, in r²SCAN without spin–orbit coupling, an alloy's valence edge was mostly within 0.04 eV, but up to 0.12 too low in alloys of very unlike anions, whose highest, partly localised level lay up to 0.18 above it. The small cell also mixes the valleys, so the conduction edge can lie 0.3 eV above the cell's lowest level, and is then uncertain by about 0.1.", "definition": "A barrier is the step in energy that a carrier meets in passing from the first layer into the second, as the mean of the superlattice's two interfaces. For electrons it is the second layer's conduction edge less the first's, and for holes the first layer's valence edge less the second's.", "barriers_eV": {"HSE06": {"electrons": -0.042, "holes": 0.064}, "HSE06 with spin–orbit coupling": {"electrons": -0.042, "holes": 0.094}}, "alignment_as_calculated": "of type II, with electrons in the second layer and holes in the first, whose edges lie 0.72 eV apart, though its smaller barrier is near enough to zero for the method's error to change the type", "first_layer": {"material": "Si0.0625Ge0.9375", "cell": "one special quasirandom structure of 32 atoms", "unstrained_a_by_Vegards_law_A": 5.637, "mean_strain_in_plane_percent": 0.23, "strain_along_growth_axis_percent": -0.19, "mean_tensile_stress_in_plane_GPa": 0.4, "mean_bond_lengths_A": {"Ge–Ge": 2.448, "Si–Ge": 2.409}, "band_gap_eV": {"HSE06": 0.842, "HSE06 with spin–orbit coupling": 0.76}, "HSE06_valleys_above_conduction_edge_eV": {"L": [0.0, 0.0, 0.0, 0.0], "Δ": [0.2, 0.2, 0.15], "Γ": [0.19], "X": [0.38, 0.34, 0.31]}, "splitting_of_top_two_valence_bands_from_its_parents_under_this_strain_eV": 0.021, "small_cells_own_highest_level_above_the_valence_edge_eV": 0.001, "structure_before_relaxing": {"cell_A": [[7.99, 0.0, 0.0], [0.0, 7.99, 0.0], [0.0, 0.0, 11.25]], "symbols": ["Ge", "Si", "Ge", "Ge", "Ge", "Ge", "Ge", "Ge", "Ge", "Ge", "Ge", "Ge", "Ge", "Ge", "Ge", "Ge", "Ge", "Ge", "Ge", "Ge", "Ge", "Ge", "Ge", "Si", "Ge", "Ge", "Ge", "Ge", "Ge", "Ge", "Ge", "Ge"], "positions_A": [[0.0, 0.0, 0.703], [1.998, 0.0, 2.109], [1.998, 1.998, 3.516], [0.0, 1.998, 4.922], [0.0, 0.0, 6.328], [1.998, 0.0, 7.734], [1.998, 1.998, 9.14], [0.0, 1.998, 10.547], [0.0, 3.995, 0.703], [1.998, 3.995, 2.109], [1.998, 5.993, 3.516], [0.0, 5.993, 4.922], [0.0, 3.995, 6.328], [1.998, 3.995, 7.734], [1.998, 5.993, 9.14], [0.0, 5.993, 10.547], [3.995, 0.0, 0.703], [5.993, 0.0, 2.109], [5.993, 1.998, 3.516], [3.995, 1.998, 4.922], [3.995, 0.0, 6.328], [5.993, 0.0, 7.734], [5.993, 1.998, 9.14], [3.995, 1.998, 10.547], [3.995, 3.995, 0.703], [5.993, 3.995, 2.109], [5.993, 5.993, 3.516], [3.995, 5.993, 4.922], [3.995, 3.995, 6.328], [5.993, 3.995, 7.734], [5.993, 5.993, 9.14], [3.995, 5.993, 10.547]]}, "structure_after_relaxing": {"cell_A": [[7.99, 0.0, 0.0], [0.0, 7.99, 0.0], [0.0, 0.0, 11.253]], "symbols": ["Ge", "Si", "Ge", "Ge", "Ge", "Ge", "Ge", "Ge", "Ge", "Ge", "Ge", "Ge", "Ge", "Ge", "Ge", "Ge", "Ge", "Ge", "Ge", "Ge", "Ge", "Ge", "Ge", "Si", "Ge", "Ge", "Ge", "Ge", "Ge", "Ge", "Ge", "Ge"], "positions_A": [[0.028, 0.001, 0.727], [2.002, 0.004, 2.103], [1.998, 1.969, 3.493], [0.005, 1.994, 4.917], [0.0, 0.005, 6.336], [2.002, 0.005, 7.743], [2.026, 1.998, 9.167], [0.004, 1.993, 10.556], [0.0, 3.995, 0.703], [2.002, 3.991, 2.103], [2.003, 6.021, 3.486], [0.005, 5.997, 4.917], [0.004, 3.991, 6.33], [2.002, 3.99, 7.743], [1.998, 5.993, 9.143], [0.004, 5.998, 10.556], [3.967, 0.028, 0.703], [5.988, 0.004, 2.104], [5.993, 1.997, 3.517], [3.99, 1.993, 4.917], [3.995, 0.0, 6.33], [5.989, 0.005, 7.743], [5.965, 1.993, 9.173], [3.991, 1.993, 10.557], [3.994, 3.968, 0.68], [5.988, 3.991, 2.104], [5.989, 5.993, 3.511], [3.991, 5.997, 4.917], [3.991, 3.995, 6.324], [5.988, 3.99, 7.743], [5.992, 5.997, 9.149], [3.991, 5.997, 10.556]]}}, "second_layer": {"material": "Si0.21875Ge0.78125", "cell": "one special quasirandom structure of 32 atoms", "unstrained_a_by_Vegards_law_A": 5.602, "mean_strain_in_plane_percent": 0.86, "strain_along_growth_axis_percent": -0.77, "mean_tensile_stress_in_plane_GPa": 1.4, "mean_bond_lengths_A": {"Ge–Ge": 2.451, "Si–Ge": 2.41, "Si–Si": 2.38}, "band_gap_eV": {"HSE06": 0.864, "HSE06 with spin–orbit coupling": 0.813}, "HSE06_valleys_above_conduction_edge_eV": {"Δ": [0.16, 0.16, 0.0], "L": [0.11, 0.1, 0.1, 0.08], "X": [0.28, 0.3, 0.12], "Γ": [0.53]}, "splitting_of_top_two_valence_bands_from_its_parents_under_this_strain_eV": 0.085, "small_cells_own_highest_level_above_the_valence_edge_eV": 0.002, "structure_before_relaxing": {"cell_A": [[7.99, 0.0, 0.0], [0.0, 7.99, 0.0], [0.0, 0.0, 11.114]], "symbols": ["Ge", "Si", "Ge", "Si", "Ge", "Si", "Ge", "Si", "Ge", "Ge", "Si", "Ge", "Ge", "Ge", "Ge", "Ge", "Si", "Si", "Ge", "Ge", "Ge", "Ge", "Ge", "Ge", "Ge", "Ge", "Ge", "Ge", "Ge", "Ge", "Ge", "Ge"], "positions_A": [[0.0, 0.0, 0.695], [1.998, 0.0, 2.084], [1.998, 1.998, 3.473], [0.0, 1.998, 4.863], [0.0, 0.0, 6.252], [1.998, 0.0, 7.641], [1.998, 1.998, 9.031], [0.0, 1.998, 10.42], [0.0, 3.995, 0.695], [1.998, 3.995, 2.084], [1.998, 5.993, 3.473], [0.0, 5.993, 4.863], [0.0, 3.995, 6.252], [1.998, 3.995, 7.641], [1.998, 5.993, 9.031], [0.0, 5.993, 10.42], [3.995, 0.0, 0.695], [5.993, 0.0, 2.084], [5.993, 1.998, 3.473], [3.995, 1.998, 4.863], [3.995, 0.0, 6.252], [5.993, 0.0, 7.641], [5.993, 1.998, 9.031], [3.995, 1.998, 10.42], [3.995, 3.995, 0.695], [5.993, 3.995, 2.084], [5.993, 5.993, 3.473], [3.995, 5.993, 4.863], [3.995, 3.995, 6.252], [5.993, 3.995, 7.641], [5.993, 5.993, 9.031], [3.995, 5.993, 10.42]]}, "structure_after_relaxing": {"cell_A": [[7.99, 0.0, 0.0], [0.0, 7.99, 0.0], [0.0, 0.0, 11.118]], "symbols": ["Ge", "Si", "Ge", "Si", "Ge", "Si", "Ge", "Si", "Ge", "Ge", "Si", "Ge", "Ge", "Ge", "Ge", "Ge", "Si", "Si", "Ge", "Ge", "Ge", "Ge", "Ge", "Ge", "Ge", "Ge", "Ge", "Ge", "Ge", "Ge", "Ge", "Ge"], "positions_A": [[0.004, 0.022, 0.723], [2.015, -0.017, 2.085], [1.975, 1.966, 3.469], [0.005, 1.981, 4.851], [0.032, 0.024, 6.248], [1.989, 0.009, 7.644], [1.974, 1.962, 9.047], [0.008, 1.984, 10.436], [0.01, 3.972, 0.671], [1.989, 4.015, 2.107], [1.997, 6.024, 3.442], [0.03, 6.011, 4.829], [0.005, 3.972, 6.211], [1.993, 3.986, 7.649], [1.997, 6.027, 9.016], [0.004, 6.005, 10.428], [3.992, 0.001, 0.75], [5.975, 0.007, 2.064], [6.016, 1.96, 3.475], [3.991, 1.986, 4.859], [3.964, 0.002, 6.278], [6.002, 0.005, 7.638], [6.016, 1.989, 9.069], [3.986, 1.959, 10.459], [3.986, 3.994, 0.701], [6.002, 3.986, 2.084], [5.993, 6.027, 3.445], [3.964, 6.007, 4.836], [3.99, 3.995, 6.241], [5.997, 3.99, 7.643], [5.993, 6.001, 9.039], [3.991, 6.031, 10.451]]}}, "superlattice_before_relaxing": {"cell_A": [[7.99, 0.0, 0.0], [0.0, 7.99, 0.0], [0.0, 0.0, 33.556]], "symbols": ["Ge", "Si", "Ge", "Ge", "Ge", "Ge", "Ge", "Ge", "Ge", "Ge", "Ge", "Ge", "Ge", "Ge", "Ge", "Ge", "Ge", "Ge", "Ge", "Ge", "Ge", "Ge", "Ge", "Si", "Ge", "Ge", "Ge", "Ge", "Ge", "Ge", "Ge", "Ge", "Ge", "Si", "Ge", "Ge", "Ge", "Ge", "Ge", "Ge", "Ge", "Ge", "Ge", "Ge", "Ge", "Ge", "Ge", "Ge", "Ge", "Si", "Ge", "Si", "Ge", "Si", "Ge", "Si", "Ge", "Ge", "Si", "Ge", "Ge", "Ge", "Ge", "Ge", "Si", "Si", "Ge", "Ge", "Ge", "Ge", "Ge", "Ge", "Ge", "Ge", "Ge", "Ge", "Ge", "Ge", "Ge", "Ge", "Ge", "Si", "Ge", "Si", "Ge", "Ge", "Si", "Ge", "Si", "Si", "Ge", "Ge", "Ge", "Ge", "Ge", "Ge"], "positions_A": [[0.028, 0.001, 0.727], [2.002, 0.004, 2.103], [1.998, 1.969, 3.493], [0.005, 1.994, 4.917], [0.0, 0.005, 6.336], [2.002, 0.005, 7.743], [2.026, 1.998, 9.167], [0.004, 1.993, 10.556], [0.0, 3.995, 0.703], [2.002, 3.991, 2.103], [2.003, 6.021, 3.486], [0.005, 5.997, 4.917], [0.004, 3.991, 6.33], [2.002, 3.99, 7.743], [1.998, 5.993, 9.143], [0.004, 5.998, 10.556], [3.967, 0.028, 0.703], [5.988, 0.004, 2.104], [5.993, 1.997, 3.517], [3.99, 1.993, 4.917], [3.995, 0.0, 6.33], [5.989, 0.005, 7.743], [5.965, 1.993, 9.173], [3.991, 1.993, 10.557], [3.994, 3.968, 0.68], [5.988, 3.991, 2.104], [5.989, 5.993, 3.511], [3.991, 5.997, 4.917], [3.991, 3.995, 6.324], [5.988, 3.99, 7.743], [5.992, 5.997, 9.149], [3.991, 5.997, 10.556], [0.028, 0.001, 11.98], [2.002, 0.004, 13.356], [1.998, 1.969, 14.746], [0.005, 1.994, 16.17], [0.0, 3.995, 11.956], [2.002, 3.991, 13.356], [2.003, 6.021, 14.739], [0.005, 5.997, 16.17], [3.967, 0.028, 11.956], [5.988, 0.004, 13.356], [5.993, 1.997, 14.77], [3.99, 1.993, 16.169], [3.994, 3.968, 11.933], [5.988, 3.991, 13.356], [5.989, 5.993, 14.764], [3.991, 5.997, 16.169], [0.004, 0.022, 17.602], [2.015, 7.973, 18.964], [1.975, 1.966, 20.348], [0.005, 1.981, 21.731], [0.032, 0.024, 23.127], [1.989, 0.009, 24.524], [1.974, 1.962, 25.926], [0.008, 1.984, 27.315], [0.01, 3.972, 17.55], [1.989, 4.015, 18.987], [1.997, 6.024, 20.321], [0.03, 6.011, 21.709], [0.005, 3.972, 23.091], [1.993, 3.986, 24.528], [1.997, 6.027, 25.895], [0.004, 6.005, 27.307], [3.992, 0.001, 17.629], [5.975, 0.007, 18.944], [6.016, 1.96, 20.354], [3.991, 1.986, 21.738], [3.964, 0.002, 23.157], [6.002, 0.005, 24.518], [6.016, 1.989, 25.949], [3.986, 1.959, 27.338], [3.986, 3.994, 17.581], [6.002, 3.986, 18.963], [5.993, 6.027, 20.325], [3.964, 6.007, 21.716], [3.99, 3.995, 23.121], [5.997, 3.99, 24.522], [5.993, 6.001, 25.918], [3.991, 6.031, 27.33], [0.004, 0.022, 28.72], [2.015, 7.973, 30.082], [1.975, 1.966, 31.466], [0.005, 1.981, 32.849], [0.01, 3.972, 28.668], [1.989, 4.015, 30.105], [1.997, 6.024, 31.439], [0.03, 6.011, 32.826], [3.992, 0.001, 28.747], [5.975, 0.007, 30.061], [6.016, 1.96, 31.472], [3.991, 1.986, 32.856], [3.986, 3.994, 28.699], [6.002, 3.986, 30.081], [5.993, 6.027, 31.443], [3.964, 6.007, 32.834]]}, "superlattice_after_relaxing": {"cell_A": [[7.99, 0.0, 0.0], [0.0, 7.99, 0.0], [0.0, 0.0, 33.556]], "symbols": ["Ge", "Si", "Ge", "Ge", "Ge", "Ge", "Ge", "Ge", "Ge", "Ge", "Ge", "Ge", "Ge", "Ge", "Ge", "Ge", "Ge", "Ge", "Ge", "Ge", "Ge", "Ge", "Ge", "Si", "Ge", "Ge", "Ge", "Ge", "Ge", "Ge", "Ge", "Ge", "Ge", "Si", "Ge", "Ge", "Ge", "Ge", "Ge", "Ge", "Ge", "Ge", "Ge", "Ge", "Ge", "Ge", "Ge", "Ge", "Ge", "Si", "Ge", "Si", "Ge", "Si", "Ge", "Si", "Ge", "Ge", "Si", "Ge", "Ge", "Ge", "Ge", "Ge", "Si", "Si", "Ge", "Ge", "Ge", "Ge", "Ge", "Ge", "Ge", "Ge", "Ge", "Ge", "Ge", "Ge", "Ge", "Ge", "Ge", "Si", "Ge", "Si", "Ge", "Ge", "Si", "Ge", "Si", "Si", "Ge", "Ge", "Ge", "Ge", "Ge", "Ge"], "positions_A": [[0.033, 0.024, 0.708], [1.991, 0.003, 2.11], [1.996, 1.974, 3.488], [0.002, 1.996, 4.91], [-0.001, 0.008, 6.337], [2.003, 0.005, 7.743], [2.027, 1.999, 9.169], [0.005, 1.996, 10.563], [0.006, 3.974, 0.648], [1.988, 3.993, 2.09], [1.986, 6.017, 3.486], [0.005, 5.994, 4.929], [0.004, 3.987, 6.333], [2.003, 3.989, 7.741], [1.998, 5.99, 9.144], [0.004, 5.992, 10.563], [3.962, -0.008, 0.733], [5.999, -0.004, 2.1], [5.994, 2.002, 3.498], [3.993, 1.996, 4.907], [3.996, -0.001, 6.321], [5.988, 0.004, 7.744], [5.965, 1.994, 9.175], [3.991, 1.994, 10.557], [3.989, 4.006, 0.685], [6.002, 4.001, 2.078], [6.004, 5.989, 3.508], [3.991, 5.994, 4.902], [3.992, 3.996, 6.318], [5.987, 3.989, 7.743], [5.993, 5.994, 9.151], [3.992, 5.994, 10.558], [0.027, 0.0, 11.981], [2.006, 0.004, 13.35], [2.005, 1.956, 14.753], [0.013, 1.979, 16.174], [-0.0, 3.993, 11.979], [2.012, 3.989, 13.374], [2.015, 6.032, 14.744], [0.005, 6.009, 16.147], [3.968, 0.029, 11.952], [5.985, 0.007, 13.354], [5.986, 1.983, 14.791], [3.983, 1.953, 16.203], [3.996, 3.965, 11.939], [5.978, 3.986, 13.379], [5.976, 6.005, 14.768], [3.99, 6.036, 16.202], [0.005, -0.011, 17.605], [2.019, 7.966, 18.96], [1.972, 1.967, 20.336], [0.005, 1.982, 21.723], [0.032, 0.026, 23.122], [1.988, 0.01, 24.522], [1.972, 1.962, 25.927], [0.008, 1.984, 27.317], [0.011, 4.004, 17.545], [1.993, 4.022, 18.978], [2.003, 6.024, 20.321], [0.03, 6.011, 21.701], [0.005, 3.972, 23.086], [1.992, 3.985, 24.526], [1.996, 6.028, 25.894], [0.004, 6.006, 27.309], [3.99, -0.0, 17.62], [5.972, 0.002, 18.937], [6.019, 1.961, 20.342], [3.991, 1.987, 21.728], [3.964, 0.006, 23.155], [6.002, 0.006, 24.516], [6.016, 1.989, 25.95], [3.986, 1.959, 27.34], [3.985, 3.993, 17.563], [5.999, 3.992, 18.952], [5.987, 6.028, 20.323], [3.964, 6.007, 21.719], [3.991, 3.993, 23.119], [5.998, 3.989, 24.521], [5.993, 6.001, 25.918], [3.99, 6.032, 27.333], [0.003, 0.025, 28.723], [2.015, 7.975, 30.084], [1.975, 1.964, 31.475], [0.006, 1.977, 32.858], [0.01, 3.971, 28.672], [1.988, 4.014, 30.111], [1.995, 6.028, 31.439], [0.032, 6.017, 32.83], [3.991, 0.002, 28.75], [5.974, 0.009, 30.064], [6.015, 1.958, 31.482], [3.99, 1.983, 32.871], [3.986, 3.995, 28.704], [6.002, 3.985, 30.088], [5.995, 6.032, 31.445], [3.963, 6.01, 32.83]]}, "run_times": ["r²SCAN+rVV10 relaxation of a strained layer in VASP, 2 runs (32 atoms): 1,941 to 2,108 s each on 16 vCPUs (AMD EPYC, Intel Xeon).", "r²SCAN and HSE06 levels of a strained layer in VASP, 2 runs (32 atoms): 2,188 to 4,046 s each on 16 vCPUs (AMD EPYC).", "r²SCAN levels of a strained layer, without and with spin–orbit coupling, in VASP, 2 runs (32 atoms): 776 to 954 s each on 16 vCPUs (AMD EPYC, Intel Xeon).", "r²SCAN relaxation of the superlattice in VASP (96 atoms): 1,297 s on 60 vCPUs (AMD EPYC)."]}